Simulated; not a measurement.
{"material": "amorphous LaAlO₃", "defect": "H in place of O", "method": "These results are calculated by density functional theory, in the hybrid HSE06 unless a key names another functional. The film is modelled by 6 periodic cells, with no surface, which were chosen from 8 for a low energy and a wide gap. First the learned potential PET-MAD-S 1.6 quenched them from the melt at about 60 K/ps, with springs to keep hot anions from pairing. r²SCAN then aged each by keeping whichever of over 100 local disturbances lowered it, and r²SCAN+rVV10 relaxed it to zero stress. Plain r²SCAN then relaxed its atoms once more. Each site is a random O atom of a cell. The film only relaxes about the defect, and isn't melted or annealed with it, so an impurity that was there during growth may be bonded otherwise. Our plane-wave PAW DFT code relaxed each charge at fixed volume and spin, first in r²SCAN (500 eV) from distorted starts and from the neighbouring charges' structures, and then in HSE06 (450 eV) from the best of those, at the k-point (¼, ¼, ¼), with Γ too for the band edges. Spin–orbit coupling and zero-point motion are left out. Charged cells have Kumagai and Oba's correction, and vertical levels that of Gake et al., both in our own code, with the film's dielectric constants from perturbation theory in r²SCAN, at Γ in one to three of its cells.", "known_error": "In our tests, mostly on vacancies, H and main-group guests in oxides and nitrides, a site's thermodynamic level in HSE06 moved by 0.05 eV in VASP at the same structures (root mean square), by 0.2 in a cell four times as large, and by 0.2 with 60% more starts, which moved a mean of six sites by 0.1. Most hardly moved, and a few by 1 eV or more. Those starts moved HSE06's vertical levels by 0.4 eV, and formation energies in both HSE06 and r²SCAN by 0.2, apart from two sites in Si₃N₄. Where we compared them, HSE06's gaps of such cells lay from about 1.5 eV under measured ones (SiO₂ and AlN) to about 1 over (Nb₂O₅), so whether a level near an edge is in a real film's gap isn't settled.", "check_against_measurements": "In HSE06, eleven vertical levels in amorphous oxides were 0.9 eV from measured absorption, photoemission and detrapping energies (root mean square), which misses our bar of 0.6, though an absorption also has the attraction that these leave out. The error in a change was 1.2 eV, against 2.1 for predicting none. HSE06's thermodynamic levels in two silicate glasses failed against redox potentials in melts: under 80% of pairs were in order, and changes were worse than predicting none. A melt compensates each charge and these cells don't, and the errors follow the defect's charge, by about 1 eV for each unit.", "definitions": "A level is the Fermi level at which two relaxed charges are equal in energy, whatever barrier lies between them. A vertical level keeps the atoms of its first charge, and has no attraction between electron and hole. Each method's edges are its own highest filled and lowest empty levels of the same cell with nothing added. They can be tail states, and they and the film's own traps can lie on the miscoordinated atoms that a fast quench leaves. U is the level at which a charge gains an electron less that at which it loses one. It is given only at sites where every carrier is on or beside the defect, so its mean needn't be the difference of the mean levels. A carrier counts as spread if under about half of it lies in a sphere of 15 atoms' volume. So small a cell can't hold a shallow, hydrogen-like state. A state with no unpaired electron is spin-restricted. Each method has its own state of each charge, which is the lowest that it found, except that one with a spread carrier has to be 0.7 eV lower to count, and one with a carrier trapped elsewhere 0.5 eV. Charges that weren't tried can be lower, as the film itself can trap further carriers. A bond is any contact within 0.45 Å of the covalent radii's sum that no third atom bridges at over 80°. Formation energies have the Fermi level at the method's own valence edge, and exchange atoms with H₂ molecules and O₂ molecules. They leave out what the glass itself gained, where undoing the defect shows a gain. An atom's spin or share is that in its Voronoi cell.", "charges_tried": ["+1", "0", "−1"], "site": "5 of 6", "place_angstrom": [4.0, 1.18, 2.36], "bonds_of_the_O_that_was_there_in_r2scan": "Al at 1.73, La at 2.45, La at 2.49, La at 2.85 Å", "the_host_cells_atoms_by_number_of_bonds_in_r2scan": {"Al": {"4": 17, "5": 4}, "La": {"5": 2, "6": 3, "7": 13, "8": 3}, "O": {"3": 23, "4": 38, "5": 2}}, "structure_before_relaxing_made_from_the_r2scan_host": {"lattice_angstrom": [[12.096, -0.073, 0.108], [-0.079, 11.02, -0.047], [0.104, -0.046, 11.244]], "positions_angstrom": {"Al1": [0.77, 8.32, 5.55], "Al2": [2.89, 8.77, 4.11], "Al3": [4.6, 5.72, 1.09], "Al4": [5.71, 1.34, 2.55], "Al5": [9.34, 0.6, 2.74], "Al6": [5.94, 9.63, 8.11], "Al7": [11.64, 0.06, 6.78], "Al8": [9.26, 5.46, 4.61], "Al9": [7.1, 4.08, 8.03], "Al10": [11.42, 5.72, 6.35], "Al11": [1.93, 6.3, 7.54], "Al12": [6.08, 7.78, 10.46], "Al13": [5.08, 6.49, 6.6], "Al14": [11.59, 6.5, 3.32], "Al15": [3.02, 8.82, 7.15], "Al16": [7.51, 5.33, 10.33], "Al17": [8.92, 10.6, 7.87], "Al18": [7.37, 9.77, 1.69], "Al19": [12.08, 1.27, 9.54], "Al20": [9.85, -0.16, 10.96], "Al21": [2.77, 9.16, 10.23], "La22": [2.31, 1.0, 4.18], "La23": [10.64, 4.57, 9.66], "La24": [2.7, 2.01, 0.45], "La25": [9.86, 9.1, 4.39], "La26": [9.48, 7.28, 0.85], "La27": [8.74, 2.22, 5.39], "La28": [1.43, 6.04, 11.43], "La29": [11.6, 3.18, 2.11], "La30": [7.63, 3.83, 2.19], "La31": [2.76, 5.39, 3.71], "La32": [8.23, 7.25, 7.61], "La33": [3.66, 0.78, 8.26], "La34": [4.22, 4.38, 9.4], "La35": [6.47, 6.92, 3.92], "La36": [6.75, 1.45, 10.27], "La37": [4.19, 9.48, 1.5], "La38": [0.3, 10.07, 1.31], "La39": [5.9, 10.49, 5.09], "La40": [1.32, 3.11, 7.17], "La41": [5.02, 3.24, 5.57], "La42": [11.62, 8.39, 9.1], "O43": [11.49, 2.68, 8.63], "O44": [7.3, 10.29, 7.16], "O45": [4.6, 9.65, 7.0], "O46": [2.32, 9.49, 5.63], "O47": [11.35, 8.01, 2.48], "O48": [9.45, 2.34, 2.91], "O49": [8.75, 7.04, 5.16], "O50": [3.62, 3.14, 7.52], "O51": [7.16, 2.69, 7.01], "O52": [4.24, 8.27, 10.6], "O53": [6.11, 10.66, 2.53], "O54": [11.71, 9.58, 5.78], "O55": [2.76, 3.28, 4.66], "O56": [4.47, 2.16, 10.04], "O57": [4.62, 8.75, 3.91], "O58": [11.27, 0.91, 11.1], "O59": [-0.23, -0.1, 8.42], "O60": [3.54, 6.91, 1.84], "O61": [8.41, 5.06, 8.61], "O62": [12.29, 3.92, 11.41], "O63": [4.32, 0.97, 5.65], "O64": [11.53, 6.98, 5.07], "O65": [2.51, 9.65, 8.6], "O66": [7.77, 4.57, 4.43], "O67": [1.98, 5.44, 9.04], "O68": [6.65, 3.78, 9.73], "O69": [1.1, 1.65, 2.17], "O70": [12.77, 1.2, 6.09], "O71": [11.29, 6.51, 10.73], "O72": [5.56, -0.17, 9.3], "O73": [1.31, 8.35, 10.8], "O74": [10.83, -0.25, 2.89], "O75": [5.66, 6.04, -0.34], "O76": [2.19, 9.79, 2.88], "O77": [5.73, 5.24, 2.34], "O78": [1.04, 5.3, 6.37], "O79": [2.63, 10.62, 0.06], "O80": [8.4, 11.07, 4.15], "O81": [8.85, 0.26, 9.56], "O82": [6.43, 9.0, 0.47], "O83": [10.46, 9.27, 11.1], "O84": [8.1, 8.48, 2.64], "O85": [10.34, 4.51, 5.63], "O86": [10.87, 6.28, 7.9], "O87": [10.03, 5.63, 3.01], "O88": [1.72, 1.71, 9.43], "O89": [9.61, 9.0, 7.96], "O90": [6.29, 7.61, 6.07], "O91": [1.84, 7.41, 4.37], "O92": [8.64, 4.79, 0.24], "O93": [3.54, 7.05, 7.26], "O94": [5.81, 5.16, 7.52], "O95": [3.38, 4.54, 0.5], "O96": [6.25, 8.08, 8.74], "O97": [9.91, 0.51, 6.69], "O98": [7.94, 7.06, 10.34], "O99": [1.18, 7.84, 7.22], "O100": [4.66, 5.67, 5.09], "O101": [8.62, 0.02, 1.17], "O102": [6.44, 2.14, 1.2], "O103": [12.73, 5.33, 2.68], "O104": [6.43, 2.05, 4.0], "H105": [4.0, 1.18, 2.36]}}, "gap_in_hse06_ev": 5.19, "gap_in_r2scan_ev": 4.09, "levels": [{"charges": "+1/0", "above_valence_edge_in_hse06_ev": 4.77, "below_conduction_edge_in_hse06_ev": 0.42, "above_valence_edge_in_r2scan_ev": 3.9, "notes_on_hse06": ["Here the spin changes on the atoms beside the H, and hardly on the H itself."]}, {"charges": "0/−1", "above_valence_edge_in_hse06_ev": 4.34, "below_conduction_edge_in_hse06_ev": 0.85, "above_valence_edge_in_r2scan_ev": 3.59, "notes_on_hse06": ["Here the spin changes on the atoms beside the H, and hardly on the H itself."]}, {"charges": "+1/−1", "above_valence_edge_in_hse06_ev": 4.56, "below_conduction_edge_in_hse06_ev": 0.64, "above_valence_edge_in_r2scan_ev": 3.74}], "vertical_levels": [{"from_charge": "0", "to_charge": "+1", "above_valence_edge_in_hse06_ev": 3.4, "below_conduction_edge_in_hse06_ev": 1.8}, {"from_charge": "−1", "to_charge": "0", "above_valence_edge_in_hse06_ev": 2.71, "below_conduction_edge_in_hse06_ev": 2.49}], "u_by_charge_in_hse06_ev": {"0": -0.43}, "states_in_hse06": [{"charge": "+1", "unpaired_electrons": 0, "lowest_of_the_charges_tried_at_fermi_levels": "below 4.56 eV", "formation_energy_in_hse06_ev": 0.85, "formation_energy_in_r2scan_ev": 1.92, "correction_included_in_hse06_ev": 0.06, "bonds_of_the_added_H": "Al at 1.75, La at 2.52, La at 2.56 Å", "unpaired_electrons_tried_in_either_method": [0], "starts": {"HSE06": 1, "r²SCAN": 9}, "largest_force_ev_per_angstrom": 0.029, "relaxed_positions_of_atoms_that_moved_over_0.15_angstrom": {"Al4": [5.54, 1.26, 2.94], "Al8": [9.41, 5.55, 4.53], "Al14": [11.9, 6.65, 3.41], "La24": [2.47, 2.17, 0.42], "La29": [11.58, 3.39, 2.26], "La30": [7.48, 3.7, 2.17], "La31": [2.92, 5.46, 3.69], "La33": [3.58, 0.69, 8.61], "La35": [6.59, 6.78, 3.91], "La36": [6.7, 1.4, 10.5], "La39": [5.99, 10.1, 5.03], "O45": [4.59, 9.81, 7.0], "O50": [3.65, 2.82, 7.49], "O51": [7.2, 2.81, 6.92], "O55": [2.95, 3.3, 4.49], "O56": [4.42, 2.15, 10.19], "O57": [4.5, 8.51, 3.85], "O60": [3.43, 6.87, 1.69], "O63": [4.61, 0.83, 4.58], "O66": [7.89, 4.74, 4.2], "O67": [2.1, 5.36, 8.96], "O69": [1.11, 1.78, 2.25], "O87": [10.31, 5.72, 3.02], "O91": [1.62, 7.5, 4.18], "O100": [4.78, 5.54, 5.13], "O102": [6.16, 2.0, 1.41], "O103": [12.91, 5.38, 2.68], "O104": [6.62, 2.27, 3.99]}}, {"charge": "0", "unpaired_electrons": 1, "carriers": "on or beside the defect", "formation_energy_in_hse06_ev": 5.62, "formation_energy_in_r2scan_ev": 5.82, "bonds_of_the_added_H": "Al at 1.77, La at 2.34, La at 2.53, La at 2.62 Å", "atoms_with_most_spin": [{"atom": "Al4", "spin": 0.14, "from_the_added_atom_angstrom": 1.8, "bonds": "H at 1.77, O at 1.81, O at 1.83, O at 1.84, O at 1.94 Å"}, {"atom": "La31", "spin": 0.11, "from_the_added_atom_angstrom": 4.9, "bonds": "O at 2.36, O at 2.37, O at 2.38, O at 2.39, O at 2.56, O at 3.13 Å"}, {"atom": "H105", "spin": 0.11}, {"atom": "La24", "spin": 0.11, "from_the_added_atom_angstrom": 2.3, "bonds": "O at 2.29, H at 2.34, O at 2.36, O at 2.50, O at 2.53, O at 2.58 Å"}], "other_minima": [{"uncorrected_energy_over_this_in_hse06_ev": 0.26, "unpaired_electrons": 1}], "unpaired_electrons_tried_in_either_method": [1], "starts": {"HSE06": 2, "r²SCAN": 14}, "largest_force_ev_per_angstrom": 0.015, "relaxed_positions_of_atoms_that_moved_over_0.15_angstrom": {"Al4": [5.48, 1.29, 2.94], "La24": [2.85, 2.1, 0.62], "La30": [7.48, 3.67, 2.18], "La33": [3.53, 0.69, 8.68], "La36": [6.71, 1.42, 10.48], "La39": [6.03, 10.16, 5.03], "O45": [4.61, 9.83, 6.99], "O50": [3.71, 2.78, 7.52], "O51": [7.17, 2.79, 6.9], "O55": [2.62, 3.25, 4.95], "O57": [4.57, 8.59, 3.87], "O60": [3.44, 6.77, 1.82], "O63": [4.57, 0.85, 4.6], "O65": [2.56, 9.48, 8.62], "O66": [7.8, 4.71, 4.25], "O77": [5.87, 5.38, 2.15], "O79": [2.75, 10.62, -0.03], "O88": [1.71, 1.79, 9.68], "O93": [3.53, 7.07, 7.1], "O100": [4.73, 5.52, 5.05], "O102": [6.04, 2.03, 1.39], "O104": [6.68, 2.16, 4.01], "H105": [3.94, 0.79, 2.21]}}, {"charge": "−1", "unpaired_electrons": 0, "carriers": "on or beside the defect", "lowest_of_the_charges_tried_at_fermi_levels": "above 4.56 eV", "formation_energy_in_hse06_ev": 9.97, "formation_energy_in_r2scan_ev": 9.41, "correction_included_in_hse06_ev": 0.16, "bonds_of_the_added_H": "La at 2.33, La at 2.38, La at 2.38 Å", "shortest_new_or_shortened_unbridged_contacts_between_the_films_cations": ["Al4–La22 at 3.71 Å"], "other_minima": [{"uncorrected_energy_over_this_in_hse06_ev": 0.28, "unpaired_electrons": 0}, {"uncorrected_energy_over_this_in_hse06_ev": 0.67, "unpaired_electrons": 2, "carriers": "some trapped elsewhere in the film"}], "unpaired_electrons_tried_in_either_method": [0, 2], "starts": {"HSE06": 3, "r²SCAN": 25}, "largest_force_ev_per_angstrom": 0.048, "relaxed_positions_of_atoms_that_moved_over_0.15_angstrom": {"Al4": [5.57, 1.38, 2.6], "La24": [2.87, 1.9, 0.4], "La36": [6.63, 1.37, 10.45], "O60": [3.42, 6.75, 1.8], "O69": [1.25, 1.68, 2.16], "O77": [5.82, 5.34, 2.26], "O102": [6.49, 2.25, 1.36], "O104": [6.51, 1.94, 4.14], "H105": [4.85, 0.62, 0.71]}}]}